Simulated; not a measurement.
{"formula": "Ni5GeP", "space_group": "P4/mmm", "property": "electric field gradients and quadrupole couplings", "method": {"name": "r²SCAN", "program": "our DFT code", "known_error": "In our tests on 74 crystals, 83 quadrupole couplings of various elements lay typically 10% from the measured ones, and within 25% four times in five, though small ones can be far off."}, "notes": ["The gradients are for atoms at rest. Vzz is the tensor's principal value of largest size. A coupling is the size of eQVzz/h, for the isotope's tabulated quadrupole moment Q (Stone, IAEA, INDC(NDS)-0833, 2021). A site's number counts its element's sites in the structure's order."], "caution": "Some of these results are doubtful; see the notes after them.", "structure": {"cell": {"a": 3.587, "c": 6.126}, "sites": [["Ni", "1a", 0, 0, 0], ["Ni", "4i", 0, 0.5, 0.2864], ["Ge", "1c", 0.5, 0.5, 0], ["P", "1b", 0, 0, 0.5]], "relaxed_in": "r²SCAN", "starting_structure": "a calculated one from the Alexandria database"}, "values": {"sites": {"Ni1": {"Vzz_1e21_V_per_m2": -1.75, "asymmetry": 0.0, "isotope": "61Ni", "quadrupole_coupling_size_MHz": 6.87, "highest_NQR_line_MHz": 3.44}, "Ni2": {"Vzz_1e21_V_per_m2": -0.54, "asymmetry": 0.02, "isotope": "61Ni", "quadrupole_coupling_size_MHz": 2.11, "highest_NQR_line_MHz": 1.05}, "Ge": {"Vzz_1e21_V_per_m2": -0.61, "asymmetry": 0.0, "Vzz_axis": "along c", "isotope": "73Ge", "quadrupole_coupling_size_MHz": 2.88, "highest_NQR_line_MHz": 0.479}, "P": {"Vzz_1e21_V_per_m2": 1.84, "asymmetry": 0.0}}}, "ground_state": {"method": "r²SCAN", "program": "our DFT code", "energy_above_hull_meV_per_atom": 0, "magnetic_order": "none"}, "notes_on_the_results": {"notes": ["By Löwdin's projections, Ge's p orbital along the axis of Vzz holds 1.12 electrons, and the two across it 1.07 each on average. These counts move charge from anions to cations, so they compare only between sites with like neighbours, and to about 0.03 electron. In our tests an imbalance of under 0.2 electron followed the gradient poorly.", "The gradient at Ni1 and Ni2 is less sure than the known error says. In our repeats of gradients over 0.3 × 10²¹ V/m² that passed our other checks, our DFT code's and VASP's sizes differed by over a quarter at 17 of 48 sites of Ni and 12 of 44 of Ir, against 4% of all others.", "At Ni1, Ni2 and P, a coarser mesh of k-points may change the gradient by up to a quarter, or by 0.04 × 10²¹ V/m² where it is small."]}, "run_times": {"this_property": ["Our DFT code, r²SCAN single point with electric field gradients (7 atoms, 5,054 k-points): 21 s on 16 vCPUs (AMD EPYC).", "Our DFT code, r²SCAN single point with electric field gradients (7 atoms, 2,268 k-points): 28 s on 4 vCPUs (AMD EPYC).", "Our DFT code, r²SCAN single point (7 atoms, 1,152 k-points): 23 s on 4 vCPUs (AMD EPYC).", "Together these used 9.0 vCPU-minutes."]}}